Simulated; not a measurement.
{"series": "Crystals in Pnma with 4 Si and 4+4 X in the primitive cell: Hall coefficients", "what_changes": "the element X, and at times its site or the structure's type", "about": "These values are gathered from the members' own records, and the series may have further members that aren't given here. A pair of members is compared in the methods that have both. The methods disagree on it if two put it in opposite orders, each by more than any stated margin, and it's otherwise too close to tell if one is within that margin. Signs are counted likewise. A percentage is null where the mean size is within the margin. Agreement between methods doesn't show that they're right.", "quantities": [{"quantity": "the mean weak-field Hall coefficient at 295 K, for equal mean free paths, in 1e-10 m³/C", "methods_and_checks": [{"for": ["Co2Si (Pnma)"], "about": "Plane-wave PAW DFT, on perfect crystals at zero pressure, some of which may really be disordered, or stable only at another pressure or temperature. The main method is r²SCAN. Every method takes the main one's 0 K lattice. The transport is semiclassical, and the scattering isn't calculated: all states are assumed to have equal paths. The mean is a third of the Hall tensor's trace, and is negative for electrons. Our lab check had no magnet. In 31 nonmagnetic metals our Hall coefficients missed it: for equal paths the main method's differed from the measured ones by a median of about 60%, and had the wrong sign in 6 of the 29 that aren't near zero. Some of those measurements are themselves doubtful."}, {"for": ["Ni2Si (Pnma)", "Ru2Si (Pnma)", "Rh2Si (Pnma)", "Ir2Si (Pnma)"], "about": "Plane-wave PAW DFT, on perfect crystals at zero pressure, some of which may really be disordered, or stable only at another pressure or temperature. The main method is r²SCAN. Every method takes the main one's 0 K lattice. The transport is semiclassical, and the scattering isn't calculated: all states are assumed to have equal paths. The mean is a third of the Hall tensor's trace, and is negative for electrons. Our Hall coefficients missed their lab check, which was fixed beforehand for equal paths. In 15 nonmagnetic compounds at room temperature, two of them silicides and none an aluminide, the main method's differed from the measured ones by a median 59%, with one sign wrong, and 5 of 14 elements' signs were wrong too. For equal times the compounds' differed by 57%, with no sign wrong. With the phonons' own scattering they differed by 39%, with no sign wrong, in the 14 that gave a value. Most of the measurements are of films or were read off figures, and three doubtful ones were left out. Other studies of three of our worst misses, which we looked for only afterwards, differ from those used by up to tenfold and lie nearer to ours, so these figures may overstate our errors up to twofold."}], "members": [{"member": "Co2Si (Pnma)"}, {"member": "Ni2Si (Pnma)", "note": "In HSE06 the program warned of a possible lower state, with a gap or unpaired spins, though true metals can get that warning too. None was searched for. The mean Hall coefficient's sign depends on the scattering: r²SCAN's for equal paths is the opposite of that for equal times and the phonons' own scattering in r²SCAN, and so may be wrong. In r²SCAN its bands' parts of the mean Hall coefficient for equal paths nearly cancel, so unequal scattering could change even its sign.", "r²SCAN": -0.632, "PBEsol": -0.614, "LAK": -0.678, "HSE06": -0.915}, {"member": "Ru2Si (Pnma)", "note": "In HSE06 the program warned of a possible lower state, with a gap or unpaired spins, though true metals can get that warning too. None was searched for. For a field along at least one axis, the Hall coefficient's sign depends on the scattering.", "r²SCAN": 0.948, "PBEsol": 0.961, "LAK": 0.872, "HSE06": 0.675, "r²SCAN with spin–orbit coupling": 0.995}, {"member": "Rh2Si (Pnma)", "note": "In HSE06 the program warned of a possible lower state, with a gap or unpaired spins, though true metals can get that warning too. None was searched for. In r²SCAN its bands' parts of the mean Hall coefficient for equal paths nearly cancel, so unequal scattering could change even its sign.", "r²SCAN": -1.69, "PBEsol": -1.74, "LAK": -1.63, "HSE06": -2.02, "r²SCAN with spin–orbit coupling": -1.72}, {"member": "Ir2Si (Pnma)", "note": "In HSE06 the program warned of a possible lower state, with a gap or unpaired spins, though true metals can get that warning too. None was searched for. For a field along at least one axis, the Hall coefficient's sign depends on the scattering. In r²SCAN its bands' parts of the mean Hall coefficient for equal paths nearly cancel, so unequal scattering could change even its sign.", "r²SCAN": 0.278, "PBEsol": 0.15, "LAK": 0.242, "HSE06": 0.124, "r²SCAN with spin–orbit coupling": 0.776}]}, {"quantity": "the mean weak-field Hall coefficient at 295 K, for equal relaxation times, in 1e-10 m³/C", "methods_and_checks": [{"for": ["Co2Si (Pnma)"], "about": "Plane-wave PAW DFT, on perfect crystals at zero pressure, some of which may really be disordered, or stable only at another pressure or temperature. The main method is r²SCAN. Every method takes the main one's 0 K lattice. The transport is semiclassical, and the scattering isn't calculated: all states are assumed to have equal times. The mean is a third of the Hall tensor's trace, and is negative for electrons. Our lab check had no magnet. In 31 nonmagnetic metals our Hall coefficients missed it: for equal paths the main method's differed from the measured ones by a median of about 60%, and had the wrong sign in 6 of the 29 that aren't near zero. Some of those measurements are themselves doubtful."}, {"for": ["Ni2Si (Pnma)", "Ru2Si (Pnma)", "Rh2Si (Pnma)", "Ir2Si (Pnma)"], "about": "Plane-wave PAW DFT, on perfect crystals at zero pressure, some of which may really be disordered, or stable only at another pressure or temperature. The main method is r²SCAN. Every method takes the main one's 0 K lattice. The transport is semiclassical, and the scattering isn't calculated: all states are assumed to have equal times. The mean is a third of the Hall tensor's trace, and is negative for electrons. Our Hall coefficients missed their lab check, which was fixed beforehand for equal paths. In 15 nonmagnetic compounds at room temperature, two of them silicides and none an aluminide, the main method's differed from the measured ones by a median 59%, with one sign wrong, and 5 of 14 elements' signs were wrong too. For equal times the compounds' differed by 57%, with no sign wrong. With the phonons' own scattering they differed by 39%, with no sign wrong, in the 14 that gave a value. Most of the measurements are of films or were read off figures, and three doubtful ones were left out. Other studies of three of our worst misses, which we looked for only afterwards, differ from those used by up to tenfold and lie nearer to ours, so these figures may overstate our errors up to twofold."}], "members": [{"member": "Co2Si (Pnma)"}, {"member": "Ni2Si (Pnma)", "note": "In HSE06 the program warned of a possible lower state, with a gap or unpaired spins, though true metals can get that warning too. None was searched for. The mean Hall coefficient's sign depends on the scattering: r²SCAN's for equal paths is the opposite of that for equal times and the phonons' own scattering in r²SCAN, and so may be wrong. In r²SCAN its bands' parts of the mean Hall coefficient for equal paths nearly cancel, so unequal scattering could change even its sign.", "r²SCAN": 0.375, "PBEsol": 0.368, "LAK": 0.386, "HSE06": 0.25}, {"member": "Ru2Si (Pnma)", "note": "In HSE06 the program warned of a possible lower state, with a gap or unpaired spins, though true metals can get that warning too. None was searched for. For a field along at least one axis, the Hall coefficient's sign depends on the scattering.", "r²SCAN": 1.69, "PBEsol": 1.66, "LAK": 1.7, "HSE06": 1.61, "r²SCAN with spin–orbit coupling": 1.71}, {"member": "Rh2Si (Pnma)", "note": "In HSE06 the program warned of a possible lower state, with a gap or unpaired spins, though true metals can get that warning too. None was searched for. In r²SCAN its bands' parts of the mean Hall coefficient for equal paths nearly cancel, so unequal scattering could change even its sign.", "r²SCAN": -1.59, "PBEsol": -1.5, "LAK": -1.59, "HSE06": -2.47, "r²SCAN with spin–orbit coupling": -1.92}, {"member": "Ir2Si (Pnma)", "note": "In HSE06 the program warned of a possible lower state, with a gap or unpaired spins, though true metals can get that warning too. None was searched for. For a field along at least one axis, the Hall coefficient's sign depends on the scattering. In r²SCAN its bands' parts of the mean Hall coefficient for equal paths nearly cancel, so unequal scattering could change even its sign.", "r²SCAN": 2.48, "PBEsol": 2.53, "LAK": 2.35, "HSE06": 2.05, "r²SCAN with spin–orbit coupling": 2.23}]}, {"quantity": "the transverse magnetoresistance at 295 K, in 10 T and for a path of 10 nm, in %", "methods_and_checks": ["Plane-wave PAW DFT, on perfect crystals at zero pressure, some of which may really be disordered, or stable only at another pressure or temperature. The main method is r²SCAN. Every method takes the main one's 0 K lattice. The transport is semiclassical, and the scattering isn't calculated: all states are assumed to have equal paths. It's a mean over three axes at right angles, and has no lab check."], "members": [{"member": "Co2Si (Pnma)"}, {"member": "Ni2Si (Pnma)", "note": "In HSE06 the program warned of a possible lower state, with a gap or unpaired spins, though true metals can get that warning too. None was searched for.", "r²SCAN": 0.96, "PBEsol": 0.98, "LAK": 0.92, "HSE06": 0.97}, {"member": "Ru2Si (Pnma)", "note": "In HSE06 the program warned of a possible lower state, with a gap or unpaired spins, though true metals can get that warning too. None was searched for.", "r²SCAN": 1.7, "PBEsol": 1.7, "LAK": 1.7, "HSE06": 1.4, "r²SCAN with spin–orbit coupling": 2.7}, {"member": "Rh2Si (Pnma)", "note": "In HSE06 the program warned of a possible lower state, with a gap or unpaired spins, though true metals can get that warning too. None was searched for.", "r²SCAN": 3.0, "PBEsol": 3.0, "LAK": 3.0, "HSE06": 2.9, "r²SCAN with spin–orbit coupling": 3.1}, {"member": "Ir2Si (Pnma)", "note": "In HSE06 the program warned of a possible lower state, with a gap or unpaired spins, though true metals can get that warning too. None was searched for.", "r²SCAN": 1.6, "PBEsol": 1.7, "LAK": 1.5, "HSE06": 1.4, "r²SCAN with spin–orbit coupling": 2.0}]}]}